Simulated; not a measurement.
{"formula": "BaCa4", "space_group": "Immm", "property": "Bader charges", "method": {"name": "r²SCAN, with Bader's analysis of the density", "program": "our DFT code", "known_error": "In our tests on over 100 crystals, our DFT code's and VASP's mean charges of an element differed by 0.01 e in the median, and by about 0.3 e at most, in perchlorates, where our DFT code's match a calculation with all the electrons."}, "notes": ["Sites are numbered by element in the order of the structure's list, and are given only where an element's atoms differ by 0.05 e or more.", "A Bader charge is not an oxidation state: in a salt it's usually smaller, and in an alloy it also counts how the atoms share the space.", "Our own script averages the atoms' charges, and gives any maximum of the density on a bond between two like atoms of a non-metal or metalloid to those atoms."], "caution": "Some of these results are doubtful; see the notes after them.", "values": {"mean_charges_e": null}, "structure": {"cell": {"a": 3.974, "b": 6.532, "c": 18.529}, "sites": [["Ba", "2a", 0, 0, 0], ["Ca", "4i", 0, 0, 0.3974], ["Ca", "4j", 0.5, 0, 0.2137]], "relaxed_in": "r²SCAN", "starting_structure": "a calculated one from the Alexandria database"}, "ground_state": {"method": "r²SCAN", "program": "our DFT code", "energy_above_hull_meV_per_atom": 23, "magnetic_order": "ferromagnetic"}, "notes_on_the_results": {"notes": ["A run for this analysis departs from the ground state's: the energy differs by over 25 meV per atom and a moment differs by 0.26 μB. So one of the two isn't converged, or they are in different states. For that reason its figures, which follow, don't count as the crystal's values.", "Bader charges, in e, as each element's mean: Ba +0.57 and Ca −0.14.", "Where an element's atoms differ, their charges by site are: Ca1 −0.82 and Ca2 +0.53.", "The atoms' regions have mean volumes, in Å³, of: Ba 44.8 and Ca 48.9.", "The remaining notes are on the crystal's structure and ground state.", "DFT often gives a metal weak moments that the real one lacks, so this one's may not be real."]}, "run_times": {"this_property": ["Our DFT code, r²SCAN single point with Bader charges, 2 runs (5 atoms, 400 k-points, spin-polarised): 4.7 to 6.4 min each on 4 vCPUs (Intel Xeon)."]}}